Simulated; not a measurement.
{"property": "capture of carriers at a defect's level", "host": "β-Si₃N₄", "formula": "Si3N4", "space_group": "P6_3/m", "defect": "Mg on a site of Si next to O on a site of N", "symbol": "Mg_Si–O_N", "level": "(-2/-3)", "lies_on": "site 1 of N's 2 kinds (3 Si at a mean 1.73 Å in the crystal)", "method": "Every value is calculated by DFT, and not measured, in our plane-wave PAW DFT code. Each is under its method's name: the screened hybrid HSE06; DD-r²SCAN, which is r²SCAN with a share of 1/ε∞ = 0.248 of unscreened exact exchange; the middle-range hybrid HISS; or plain r²SCAN, whose gap is too narrow. The cell has 168 sites, on r²SCAN's lattice, with one mean-value k-point and smooth cutoffs centred on 510 eV (HSE06 and HISS) and 540 eV (DD-r²SCAN and r²SCAN). Each charge's start came from a search of many sites, shapes and spins in r²SCAN and HSE06, on an earlier build. HSE06 relaxed those starts. To find two states that a downhill path joins, one charge's structure is then given the other charge and relaxed. Each method relaxed both states at those spins, and followed each along the line through the minima, with closed shells kept unpolarised. Lower electronic states were searched for at both minima's structures, and not at the other points. The points take a looser SCF tolerance than the default, which moved a test's energy by under 0.2 meV. Where the carrier leaves its orbital on the defect, the difference of the two curves is extended as a straight line. Levels have Kumagai and Oba's correction (Phys. Rev. B 89, 195205), and count from that method's own band edges. The ions beyond the cell are added, as a second vibration that a point charge displaces, to the relaxation energies, Huang–Rhys factors, light, barriers and cross-sections. Cross-sections follow Alkauskas, Yan and Van de Walle (Phys. Rev. B 90, 075202), on each method's anharmonic curves. All take HSE06's electron–phonon coupling with the bands within 26 meV of the edge, uncorrected for the cell's charge, and a point charge's Sommerfeld factor at HSE06's harmonic mean mass. That analysis is by our own code. There is no spin–orbit coupling, dispersion term, vibrational entropy or narrowing of the gap by vibrations.", "lab_check": {"result": "This kind missed most of the marks that were set before it was compared with measurements. Only its levels passed. The figures are HSE06's, mostly for Si, Ge and GaN, and no gate oxide or silicon nitride was checked.", "levels": "Passed in HSE06 and DD-r²SCAN, and missed in the other two. 55 of 57 were found, and missed by 0.13 eV on average (10% of the gap), and by up to 0.67. DD-r²SCAN's missed by 0.13, HISS's by 0.18 and r²SCAN's by 0.28. Differences within a host missed by 0.14 eV, which is 90% of their mean size, though those over 0.2 eV had the right sign in 93% of pairs. The only three in oxides (Ga₂O₃ and ZnO) were all about 0.4 eV too shallow (34 to 71% of their depth). HSE06's gaps of GaN and AlN are 8% too narrow, and the other hybrids' 5 to 16% too wide. Oxides' gaps may be further off.", "relaxation_energies": "Missed. 20 were too large by 0.17 eV on average (53% of the measured mean), as an offset and not a factor, and the other hybrids' were larger still. In GaN about 0.07 eV of that comes from how the measured ones are defined. Changes within a host were good to 28%, and those over 0.1 eV had the right sign in 96% of pairs. Ten phonon energies were 37% too low, largely as they leave out the ions beyond the cell.", "light": "Missed. All 16 energies were too low, by 0.45 eV on average (17%; DD-r²SCAN's missed by 12% and HISS's by 11%) and by up to 1.3 in ZnO, though changes over 0.2 eV within a host all had the right sign. Ten widths in GaN were within 11% on average, but their order was unreliable.", "cross_sections": "Missed badly. 30 of 44 got a value. The 16 that release under three times their relaxation energy were off by a median factor of 10, and by up to 10⁵. The other 14 were off by a median factor of about 6,000, and by up to 10¹⁰ or more, nearly all too low, as were all 7 at attractive centres.", "barriers": "Missed. The cross-sections' own had a value for only 11, which missed by 0.02 eV on average, or as much as their size. Of the 16 classical barriers on the curves, 8 were under 0.1 eV, and the rest were 0.12 to 2.3 eV. So a high barrier or a small cross-section here doesn't show that the real capture is slow."}, "known_error": "A random sample, of 69 levels of 25 defects, was repeated in HSE06 in a cell about twice as large, at one k-point. In gaps over 2 eV the levels moved by 0.3% of the gap on average, the relaxation energies by 1.5% of their mean and the barriers by 5% of theirs. In narrower gaps those were 1.3%, 7% and 27%, the last mostly in a few cases. Cross-sections typically moved under twofold, but at worst by over 10⁵ (in Ge). By the later, fuller set of those repeats, about one in nine distances between the minima, and one in seven Huang–Rhys factors, moved by 10% or more. Searching 26 crossings in all coordinates changed their barriers by about 20% of their mean, and lowered 5 by over 0.1 eV. In a small cell, VASP's HSE06 repeated 172 sums of the two relaxation energies to 0.3% of their mean in the wider gaps, and to 0.5% in the narrower. In one more it ended in another electronic state, and was 55% higher. A barrier that rests on an extended curve is rough. Searching 61 defects again, with three times the random moves, found a lower state at 7 of their 183 stable charges (4%).", "definitions": "Q is the mass-weighted distance along the straight line from the higher charge's minimum (x = 0) to the lower's (x = 1). A charge's relaxation energy is its energy at the other's structure above its own minimum. Its phonon energy is from the cell's curvature along Q about that minimum, and its Huang–Rhys factor counts the phonons in its relaxation. A barrier on the curves is the least classical energy at which the two states meet, with the carrier at its band's edge. Tunnelling or a crossing off the line can make a real activation energy far lower, and a repulsive centre's field adds to it. Marcus's is (released − λ)²/4λ, for the mean relaxation energy λ, where the two are within twofold. A capture is inverted if it releases more than the final charge's relaxation energy. Light's energies are vertical ones, between the level and that band's edge. They're given where they lie in the gap and both charges keep the carrier on the defect, and don't show that it glows. A width is at half height, for a Gaussian. It takes one vibration along the line for all those in the cell, and so is narrower than they would give wherever soft and stiff ones both take part. A cross-section is for direct capture by many phonons alone, into one final structure, and is the coefficient over √(3kT/m), with the density-of-states mass. It leaves out capture through excited or hydrogen-like states, other vibrations, Auger capture and light, so a real one can be far larger. The carrier is taken to be in its band, though many oxides trap holes by themselves. A host's atom between the sites, with an empty site beside it, has sometimes just swung aside by about 1 Å, with its bonds whole. A small v is a vacancy.", "notes_with_values_in_HSE06_unless_they_name_another_method": ["Some of these results are doubtful; see the notes after them."], "band_gap_eV": {"HSE06": 5.77, "DD-r²SCAN": 6.95, "HISS": 6.62, "r²SCAN": 4.99}, "level_above_valence_band_eV": {"HSE06": 4.57, "DD-r²SCAN": 5.33, "HISS": 5.29, "r²SCAN": 4.02}, "distance_between_the_minima_u½Å": {"HSE06": 2.48, "DD-r²SCAN": 2.4, "HISS": 2.45, "r²SCAN": 2.42}, "longest_move_of_an_atom_Å": {"HSE06": 0.43, "DD-r²SCAN": 0.42, "HISS": 0.43, "r²SCAN": 0.42}, "part_of_each_relaxation_energy_from_ions_beyond_the_cell_eV": 0.21, "states": [{"charge": -2, "net_spin_μB": 1, "structure_in_HSE06": "One Si lies between the sites, with 3 N at 1.73 to 1.75 Å. One O lies on a 3-fold site of N, with 1 Si at 1.56 Å and 1 Mg at 1.86 Å. One Mg lies on a 4-fold site of Si, with 1 O at 1.86 Å and 3 N at 1.96 to 2.01 Å. A 4-fold site of Si is empty, 1.06 Å from the Si, 1.69 Å from the O and 2.78 Å from the Mg.", "relaxation_energy_eV": {"HSE06": 1.32, "DD-r²SCAN": 1.37, "HISS": 1.41, "r²SCAN": 1.28}, "phonon_energy_meV": {"HSE06": 37, "DD-r²SCAN": 39, "HISS": 38, "r²SCAN": 37}, "Huang_Rhys_factor": {"HSE06": 32.0, "DD-r²SCAN": 32.0, "HISS": 33.0, "r²SCAN": 31.0}}, {"charge": -3, "net_spin_μB": 0, "structure_in_HSE06": "One Si lies between the sites, with 3 N at 1.82 to 1.88 Å. One O lies 0.31 Å from a 3-fold site of N, with 1 Si at 1.55 Å and 1 Mg at 1.84 Å. One Mg lies on a 4-fold site of Si, with 1 O at 1.84 Å and 3 N at 1.96 to 2.05 Å. A 4-fold site of Si is empty, 1.49 Å from the Si, 1.73 Å from the O and 2.74 Å from the Mg.", "relaxation_energy_eV": {"HSE06": 1.46, "DD-r²SCAN": 1.49, "HISS": 1.54, "r²SCAN": 1.39}, "phonon_energy_meV": {"HSE06": 43, "DD-r²SCAN": 45, "HISS": 45, "r²SCAN": 43}, "Huang_Rhys_factor": {"HSE06": 31.0, "DD-r²SCAN": 30.0, "HISS": 31.0, "r²SCAN": 29.0}}], "electron_capture": {"reaction": "Mg_Si–O_N(-2) + e⁻ → Mg_Si–O_N(-3)", "centre": "repulsive", "energy_released_eV": {"HSE06": 1.2, "DD-r²SCAN": 1.62, "HISS": 1.33, "r²SCAN": 0.97}, "barrier_on_the_curves_eV": {"HSE06": 0.01, "DD-r²SCAN": 0.0, "HISS": 0.01, "r²SCAN": 0.03}, "Marcus's_barrier_eV": {"HSE06": 0.01, "DD-r²SCAN": 0.01, "HISS": 0.0, "r²SCAN": 0.02}, "emitted_light_eV": {"DD-r²SCAN": 0.13}, "absorbed_light_that_frees_the_carrier_eV": {"HSE06": 2.52, "DD-r²SCAN": 2.99, "HISS": 2.74, "r²SCAN": 2.25}, "doubts_on_the_cross_section": "A point charge overstates the repulsion of so heavy or weakly screened a carrier.", "direct_multiphonon_cross_section_at_300_K_cm²": {"HSE06": 1e-20, "DD-r²SCAN": 1.5e-20, "HISS": 1.1e-20, "r²SCAN": 4.9e-21}, "its_range_among_the_hybrids_in_decades": 0.2, "in_HSE06": {"coupling_eV_per_u½Å": 0.013, "coupling_taken_at": "Mg_Si–O_N(-3)", "Sommerfeld_factor_at_300_K": 1.1e-05, "coefficient_at_300_K_cm³_per_s": 1.4e-13, "cross_section_cm²": {"150 K": 3.5e-22, "450 K": 4.6e-20}, "its_activation_energy_near_300_K_eV": 0.11}}, "hole_capture": {"reaction": "Mg_Si–O_N(-3) + h⁺ → Mg_Si–O_N(-2)", "centre": "attractive", "energy_released_eV": {"HSE06": 4.57, "DD-r²SCAN": 5.33, "HISS": 5.29, "r²SCAN": 4.02}, "barrier_rests_on_an_extended_curve_in": "HSE06 and r²SCAN", "barrier_on_the_curves_eV": {"HSE06": "over 2.5", "DD-r²SCAN": "over 2.5", "HISS": "over 2.5"}, "Marcus's_barrier_eV": {"HSE06": 1.82, "DD-r²SCAN": "over 2.5", "HISS": 2.48, "r²SCAN": 1.35}, "emitted_light_eV": {"HSE06": 3.25, "DD-r²SCAN": 3.96, "HISS": 3.88, "r²SCAN": 2.74}, "its_width_at_0_K_eV": {"HSE06": 0.61, "DD-r²SCAN": 0.63, "HISS": 0.64, "r²SCAN": 0.61}, "absorbed_light_that_frees_the_carrier_eV": {"DD-r²SCAN": 6.82}, "doubts_on_the_cross_section": "In HSE06 the capture releases over three times its relaxation energy, where one vibration gives far too little, and other routes usually take over. An attractive centre often captures much faster through its hydrogen-like states.", "direct_multiphonon_cross_section_at_300_K_cm²": {"HSE06": "under 1e-24", "DD-r²SCAN": "under 1e-24", "HISS": "under 1e-24", "r²SCAN": "under 1e-24"}, "in_HSE06": {"coupling_eV_per_u½Å": 0.013, "coupling_taken_at": "Mg_Si–O_N(-2)", "Sommerfeld_factor_at_300_K": 62.0}}, "agreement_between_methods": {"the_level_lies": {"in the gap's upper half": "HSE06, DD-r²SCAN, HISS and r²SCAN"}, "the_lower_barrier_on_the_curves_is": {"the electron's": "HSE06, DD-r²SCAN, HISS and r²SCAN"}, "the_electron's_capture_is": {"not inverted": "HSE06, HISS and r²SCAN", "inverted": "DD-r²SCAN"}, "the_hole's_capture_is": {"inverted": "HSE06, DD-r²SCAN, HISS and r²SCAN"}, "range_of_λ_among_the_hybrids_as_percent_of_its_mean": 6}, "atoms_in_HSE06": {"orbital_that_takes_the_carrier": "By Löwdin's projections at x = 0.5 and one k-point, which can make like atoms differ, it has 65% on Si1 (mostly p), 8% on N1 (mostly p) and 5% on N3 (mostly p), and 1% on the half of the atoms that is furthest from the defect.", "bonds_and_near_distances_that_change_most_Å_from_-2_to_-3": ["Si1–N3 1.746 → 1.878", "Si1–N2 1.745 → 1.877", "Si1–N1 1.729 → 1.823", "N6–Mg1 2.012 → 2.050", "N2–Si3 1.725 → 1.699", "N3–Si4 1.725 → 1.699"], "columns": "atom | place at x = 0, in Å from the defect's middle | move to x = 1, in Å | moments at x = 0 and 1, in μB | Bader charges likewise", "nearest_atoms": ["Si1 | 1.33 -1.23 0.00 | 0.41 -0.14 0.00 | 0.52 0.00 | 2.40 1.69", "O1 | -1.10 0.07 0.00 | -0.05 0.01 0.00 | 0.00 0.00 | -1.66 -1.66", "Mg1 | -0.64 1.87 0.00 | 0.03 -0.04 0.00 | 0.00 0.00 | 1.71 1.72", "Si2 | -2.58 -0.41 0.00 | -0.03 0.00 0.00 | 0.00 0.00 | 3.22 3.22", "N1 | 1.82 0.42 0.00 | -0.01 0.02 0.00 | 0.09 0.00 | -2.41 -2.41", "N2 | 0.55 -1.73 -1.48 | 0.05 -0.01 0.03 | 0.06 0.00 | -2.39 -2.37", "N3 | 0.55 -1.73 1.48 | 0.05 -0.01 -0.03 | 0.06 0.00 | -2.39 -2.37", "N4 | 0.18 2.56 -1.64 | -0.01 0.02 0.00 | 0.00 0.00 | -2.38 -2.38", "N5 | 0.18 2.56 1.64 | -0.01 0.02 0.00 | 0.00 0.00 | -2.38 -2.38", "N6 | -2.44 2.78 0.00 | 0.01 0.00 0.00 | 0.00 0.00 | -2.37 -2.37", "N7 | 1.40 -3.91 0.00 | -0.05 -0.08 0.00 | 0.05 0.00 | -2.39 -2.40", "Si3 | 0.59 -3.45 -1.48 | -0.01 0.02 0.01 | 0.02 0.00 | 3.19 3.19", "Si4 | 0.60 -3.46 1.49 | -0.01 0.02 -0.01 | 0.02 0.00 | 3.19 3.18"]}, "curves_in_HSE06": {"columns": "x | Q in u½Å | the cell's energy in eV above its own minimum, of Mg_Si–O_N(-2) | of Mg_Si–O_N(-3). Brackets mark a point that the curve leaves out, as one charge's electrons are changing their state there or before it, and a dash one that wasn't obtained.", "points": ["-2.14 | -5.31 | (1.680) | –", "-1.44 | -3.58 | 1.249 | (3.913)", "-0.83 | -2.07 | 0.539 | (3.214)", "-0.36 | -0.90 | 0.119 | 2.129", "0.00 | 0.00 | 0.000 | 1.250", "0.25 | 0.62 | 0.064 | 0.733", "0.50 | 1.24 | 0.268 | 0.335", "0.75 | 1.86 | 0.619 | 0.085", "1.00 | 2.48 | 1.118 | 0.000", "1.32 | 3.27 | 1.961 | 0.142", "1.66 | 4.12 | 3.067 | 0.592", "2.03 | 5.02 | 4.423 | 1.382", "2.43 | 6.02 | (5.879) | 2.570"]}, "host_crystal": {"primitive_cell_Å": ["0.0000 0.0000 -2.9061", "3.8027 -6.5865 0.0000", "-7.6055 0.0000 0.0000"], "supercell_matrix": [[0, 2, 1], [0, 1, -1], [-4, -1, 0]], "nearest_image_Å": 13.2, "means_over_directions_in_r²SCAN": {"optical_permittivity": 4.02, "static_permittivity": 7.75, "mean_longitudinal_optical_phonon_meV": 130}, "masses_of_one_band_and_valley_in_HSE06": {"electron": {"density_of_states": 0.71, "harmonic_mean": 0.47}, "hole": {"density_of_states": 1.0, "harmonic_mean": 0.96}}}, "notes_on_the_results": {"notes_with_values_in_HSE06_unless_they_name_another_method": ["This Mg_Si–O_N(-2) lies 0.35 eV above the lowest that was found at that charge, and so is metastable. The level between the two charges' lowest states is at 4.92 eV from the valence band's edge.", "Mg_Si–O_N(-2) is never the lowest charge (a negative U), by at least 0.57 eV: -1 and -3 are equal at 5.49 eV from the valence band's edge.", "In the search for starts this pair at -3 lay above its separated parts at every Fermi level, so there it isn't bound, and would last only while they can't move."]}, "run_times": ["HSE06 relaxation and search for lower electronic states in our DFT code, 4 runs (168 atoms): 18 to 38 s each on one H100.", "HSE06 in our DFT code: both charges' relaxations, the points of both curves, and the searches for lower electronic states (168 atoms): 205 s on one H100.", "HSE06 relaxation of the perfect supercell, and band edges in the primitive cell, in our DFT code (168 atoms): 12 s on one H200.", "HSE06 electron–phonon couplings with the band edges in our DFT code (168 atoms): 117 s on one H100.", "DD-r²SCAN in our DFT code: both charges' relaxations, the points of both curves, and the searches for lower electronic states (168 atoms): 176 s on one H100.", "DD-r²SCAN relaxation of the perfect supercell, and band edges in the primitive cell, in our DFT code (168 atoms): 16 s on one H200.", "HISS in our DFT code: both charges' relaxations, the points of both curves, and the searches for lower electronic states (168 atoms): 231 s on one H100.", "HISS relaxation of the perfect supercell, and band edges in the primitive cell, in our DFT code (168 atoms): 27 s on one H200.", "r²SCAN in our DFT code: both charges' relaxations, the points of both curves, and the searches for lower electronic states (168 atoms): 658 s on 32 vCPUs (AMD EPYC 9755).", "r²SCAN relaxation of the perfect supercell, and band edges in the primitive cell, in our DFT code (168 atoms): 9 s on 32 vCPUs (AMD EPYC)."]}